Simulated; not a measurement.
{"formula": "PrTiGe", "space_group": "P4/nmm", "property": "electric field gradients and quadrupole couplings", "method": {"name": "r²SCAN", "program": "our DFT code", "known_error": "These runs use our DFT code's usual PAW data, as the ground state did."}, "notes": ["The gradients are for atoms at rest. Vzz is the tensor's principal value of largest size. A coupling is the size of eQVzz/h, for the isotope's tabulated quadrupole moment Q (Stone, IAEA, INDC(NDS)-0833, 2021).", "In our tests on five metals of lanthanides with 4f in the core, each relaxed in both codes, our DFT code's and VASP's gradients at atoms other than the lanthanide and Pt differed by up to a quarter, and small ones and their asymmetries by more.", "Any hyperfine field from the 4f moments of Pr is left out.", "The remaining notes are on the crystal's structure and ground state.", "Pr is calculated as trivalent, with its 4f electrons held in the core, so their moment and levels are left out. Its PAW file is pslibrary's, regenerated with an added f projector that was set by agreement with VASP.", "r²SCAN can give a metal moments that are too large, or that the real one lacks, and can choose the wrong order."], "caution": "Some of these results are doubtful; see the notes after them.", "structure": {"origin_choice": 2, "cell": {"a": 4.127, "c": 8.15}, "sites": [["Pr", "2c", 0.25, 0.25, 0.3485], ["Ti", "2a", 0.75, 0.25, 0], ["Ge", "2c", 0.25, 0.25, 0.7816]], "relaxed_in": "r²SCAN", "starting_structure": "a measured one from the Crystallography Open Database"}, "values": {"sites": {"Pr": {"Vzz_1e21_V_per_m2": null}, "Ti": {"Vzz_1e21_V_per_m2": -0.68, "asymmetry": 0.84, "Vzz_axis": "at 34° to its shortest bond (to Ge)", "isotope": "49Ti", "quadrupole_coupling_size_MHz": 4.04, "highest_NQR_line_MHz": 0.8}, "Ge": {"Vzz_1e21_V_per_m2": 3.27, "asymmetry": 0.07, "isotope": "73Ge", "quadrupole_coupling_size_MHz": 15.5, "highest_NQR_line_MHz": 2.58}}}, "ground_state": {"method": "r²SCAN", "program": "our DFT code", "energy_above_hull_meV_per_atom": 5, "magnetic_order_without_4f_moments": "antiferromagnetic", "kind_of_order_is_decided_in_this_method": false}, "notes_on_the_results": {"notes": ["In 10²¹ V/m², Vzz comes out as +4.12 (asymmetry 0.71) at Pr. That isn't given as a value, since the 4f electrons are frozen as a round shell, which leaves out their own gradient.", "At Ge, a coarser mesh of k-points may change the gradient by up to a quarter, or by 0.04 × 10²¹ V/m² where it is small.", "The gradients are those of the magnetic state, whose order, uneven filling of the orbitals or slight distortion can give a site a gradient or an asymmetry that the structure's symmetry forbids. Where it makes a site's atoms differ, the largest is given. Vzz runs from +1.69 to +4.12 at Pr and from +1.94 to +3.27 at Ge. An NQR line leaves out the hyperfine field of that order, which would split it.", "Where the asymmetry is near 1, Vzz's sign and axis say little.", "The remaining notes are on the crystal's structure and ground state.", "The crystal lies 5 meV per atom above another structure of this formula, one built by analogy in space group I4/mmm.", "In its magnetic order, a distortion shifts atoms by up to 0.06 Å, which is averaged out in the structure that is given."]}, "run_times": {"this_property": ["Our DFT code, r²SCAN single point with electric field gradients (24 atoms, 336 k-points, spin-polarised): 8.8 min on 16 vCPUs (Intel Xeon).", "Our DFT code, r²SCAN single point with electric field gradients on a coarser k-mesh as a check (24 atoms, 180 k-points, spin-polarised): 3.6 min on 16 vCPUs (Intel Xeon).", "Together these used 3.3 vCPU-hours."]}}